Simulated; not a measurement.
{"what": "The passage of one Mo atom through monolayer 1H-WS₂ with O in place of one S of the upper face.", "series": ["Metals through monolayer 1H-WS₂ with O in place of one S of the upper face (the metal changes)", "Mo through openings in monolayer 1H-WS₂ (the opening changes)", "Mo through sheets with O in place of one chalcogen of the upper face (the sheet changes)"], "method": "Plane-wave PAW DFT in our DFT code, with a smooth cutoff about 540 eV, Gaussian smearing of 0.01 eV, a dipole correction and a search for lower electronic states at each minimum and top. Structures, and every value that names no other method, are from r²SCAN+rVV10 on Γ alone, at its own lattice constant. The values of HSE06+rVV10, rev-vdW-DF2, RPBE are single points at those structures, and not their own minima or saddles. HSE06's rVV10 has our DFT code's own fitted damping. RPBE has no dispersion. Each value under energies includes the change that r²SCAN+rVV10 gave on a Γ-centred 3×3 k-mesh. The periodic cell is neutral, with one guest, and the sheet free-standing, with no substrate, metal film or field. Energies are static, with no zero-point or thermal terms, and with collinear spin and no spin–orbit coupling.", "search": "The learned potential PET-MAD-S 1.6 proposed the structures: it dropped the atom on up to ten spots of each face (or of one, where they're alike) and put it at 16 random places in the sheet, all within 2.4 Å of the defect's middle, and relaxed 14 ways through, of which 3 had their minima relaxed in DFT. The minima and tops given here were then relaxed in r²SCAN+rVV10, with every atom free and the cell fixed, the tops by a climbing elastic band. The atom was also dropped into the widest channel in r²SCAN+rVV10 itself. The path is the lowest over all those hops, which may be joined through copies by symmetry. Hops that looked far lower than the highest weren't climbed. No path was tried on which the atom stays behind in place of one of the sheet's, so a lower route may exist.", "lab_check": "The barriers are unchecked, as we found no measured one for a metal's passage through a known opening. Against related measurements, mostly on supported sheets or bulk crystals, r²SCAN+rVV10 missed two of our marks. Taking a top under the free atom's energy plus 0.3 eV as passable, it gave 4 of 5 reported outcomes (3 of them inferred with DFT's help), but not the only one that was blocked, Au at bilayer silica. For K on graphene it gave a binding 46% (0.46 eV) stronger, and a height just over 7% lower, than those on graphite, against marks of 25% and 7%. It met our marks on 6 bond lengths in graphene's holes (1.2% off on average; 4 are EXAFS fits of N-doped carbon powders) and on adatoms' sites and magnetism (5 of 6 right, but not Co's site).", "known_errors": "The search can miss a lower path or minimum. A second one, with other random starts and twice the effort, moved 5 of 58 random cases' barriers by over 0.1 eV: one down by 0.4 eV (53%), and four up by 8 to 14%. Another learned potential led DFT to a barrier over 0.1 eV lower in 2 of 27 (by 4 to 5%), and to such a deeper minimum in 1 of 28 (by 7% of its binding). Cells about twice as large moved 10 barriers by 0.05 eV on average (1.5% of their mean, but 45% of the smallest), and their binding energies by up to 7%, though the cases that depend most on the k-mesh weren't among them. In 4 cases VASP, on the same structures, differed by up to 0.02 eV in the barrier (at most 8%) and up to 0.13 eV in the binding energy (29% of that one).", "definitions": "A minimum counts if the guest has pulled none of the sheet's atoms from its place and lies within 3.2 Å of the defect's axis, or else only where no other was found. A landing is the lowest such one that an atom dropped from that side relaxed into, which can lie within the sheet, or at which the proposed paths stopped at over 2.1 Å from the middle on that side, if the way from there has the same top. A barrier is the path's top over that landing, so it leaves out the energy to get away again afterwards. The binding energy is the free atom's and the empty sheet's, less that of the deepest minimum that counts, which needn't lie on the path. A height is over the sheet's middle plane, as that lies about the atom. The solid metal is bcc Mo.", "empty_sheet": {"cell": "W27S53O1", "unstrained_lattice_constant_A": 3.17, "faces_are_alike": false, "widest_straight_channel_radius_to_the_nuclei_A": 1.78, "cell_moment_muB": {"r²SCAN+rVV10": 0.0, "HSE06+rVV10": 0.0, "rev-vdW-DF2": 0.0, "RPBE": 0.0}, "highest_filled_and_lowest_empty_level_from_the_upper_vacuum_eV": {"r²SCAN+rVV10": [-5.95, -4.04], "HSE06+rVV10": [-6.23, -3.89]}, "about": "This is the lowest form that was found from starts near the plain cut. One whose atoms have hopped to other sites could be lower.", "largest_move_as_the_opening_relaxed_A": 0.17}, "free_atom_moment_muB": {"r²SCAN+rVV10": 6.0, "HSE06+rVV10": 6.0, "rev-vdW-DF2": 6.0, "RPBE": 6.0}, "outcome": "On the way from below the atom meets a trap, out of which it has to climb about 4.2 eV in r²SCAN+rVV10, more than the barrier from that side. In r²SCAN+rVV10 the cell's moment is 4 μB at the upper landing and 0 at the top, so the barrier assumes that the spin changes freely on the way.", "energies": {"barrier_from_above_eV": {"r²SCAN+rVV10": 3.28, "HSE06+rVV10": 3.23, "rev-vdW-DF2": 2.87, "RPBE": 3.39}, "barrier_from_below_eV": {"r²SCAN+rVV10": 3.1, "HSE06+rVV10": 2.87, "rev-vdW-DF2": 2.43, "RPBE": 3.32}, "binding_energy_eV": {"r²SCAN+rVV10": 1.56, "HSE06+rVV10": 1.52, "rev-vdW-DF2": 2.41, "RPBE": 1.15}, "top_over_the_free_atom_eV": {"r²SCAN+rVV10": 2.3, "HSE06+rVV10": 2.1, "rev-vdW-DF2": 1.47, "RPBE": 3.01}, "top_over_the_deepest_minimum_eV": {"r²SCAN+rVV10": 3.86, "HSE06+rVV10": 3.61, "rev-vdW-DF2": 3.88, "RPBE": 4.16}, "deepest_minimum_over_the_solid_metal_eV": {"r²SCAN+rVV10": 4.43}, "top_over_the_solid_metal_eV": {"r²SCAN+rVV10": 8.29}, "deepest_minimum_over_an_adatom_on_the_perfect_sheet_eV": {"r²SCAN+rVV10": -0.75, "HSE06+rVV10": -0.72, "rev-vdW-DF2": -1.44, "RPBE": -0.83}, "top_over_an_adatom_on_the_perfect_sheet_eV": {"r²SCAN+rVV10": 3.11, "HSE06+rVV10": 2.89, "rev-vdW-DF2": 2.45, "RPBE": 3.33}}, "rates": {"about": "log₁₀ of the passages a second of an atom at the upper landing, by Arrhenius's law with an assumed, and not calculated, attempt frequency of 10¹³ per second. It leaves out getting away on the far side, and the atom's leaving by easier ways.", "at_100_C": {"r²SCAN+rVV10": -31.3, "HSE06+rVV10": -30.6, "rev-vdW-DF2": -25.8, "RPBE": -32.8, "spread_in_decades": 7.0}, "at_400_C": {"r²SCAN+rVV10": -11.6, "HSE06+rVV10": -11.2, "rev-vdW-DF2": -8.5, "RPBE": -12.4, "spread_in_decades": 3.9}}, "landing_from_above": {"height_A": 2.38, "nearest_neighbours_A": {"O": [1.93], "S": [2.52, 2.52], "W": [2.71]}, "guest_hirshfeld_moment_muB": 3.12, "guest_bader_charge_e": 0.99, "sheet_bonds_opened": ["O–W from 2.06 to 3.02 Å"], "largest_move_of_a_sheet_atom_A": 0.74, "cell_moment_muB": {"r²SCAN+rVV10": 4.0, "HSE06+rVV10": 4.0, "rev-vdW-DF2": 4.0, "RPBE": 4.0}, "highest_filled_and_lowest_empty_level_from_the_upper_vacuum_eV": {"r²SCAN+rVV10": [-4.83, -3.78], "HSE06+rVV10": [-5.15, -3.6]}}, "landing_from_below": {"height_A": -3.5, "nearest_neighbours_A": {"S": [2.64, 2.66, 2.66]}, "guest_hirshfeld_moment_muB": 4.82, "guest_bader_charge_e": 0.48, "largest_move_of_a_sheet_atom_A": 0.05, "cell_moment_muB": {"r²SCAN+rVV10": 6.0, "HSE06+rVV10": 6.0, "rev-vdW-DF2": 6.0, "RPBE": 6.0}, "highest_filled_and_lowest_empty_level_from_the_upper_vacuum_eV": {"r²SCAN+rVV10": [-4.45, -4.06], "HSE06+rVV10": [-4.41, -3.92]}}, "deepest_minimum": {"nearest_neighbours_A": {"W": [2.21], "S": [2.27, 2.28, 2.3]}, "guest_hirshfeld_moment_muB": 0.0, "guest_bader_charge_e": 0.97, "sheet_bonds_opened": ["S–W from 2.41 to 3.47 Å", "S–W from 2.40 to 3.60 Å", "S–W from 2.40 to 3.60 Å"], "largest_move_of_a_sheet_atom_A": 1.02, "cell_moment_muB": {"r²SCAN+rVV10": 0.0, "HSE06+rVV10": 0.0, "rev-vdW-DF2": 0.0, "RPBE": 0.0}, "highest_filled_and_lowest_empty_level_from_the_upper_vacuum_eV": {"r²SCAN+rVV10": [-5.39, -4.0], "HSE06+rVV10": [-5.65, -3.82]}}, "top_of_the_path": {"height_A": 0.29, "nearest_neighbours_A": {"O": [2.14], "S": [2.32, 2.34, 2.59, 2.69], "W": [2.42, 2.53, 2.56, 3.35]}, "guest_hirshfeld_moment_muB": 0.22, "guest_bader_charge_e": 1.07, "sheet_bonds_opened": ["S–W from 2.41 to 4.05 Å", "S–W from 2.40 to 3.64 Å"], "sheet_bonds_made": ["S–W from 3.91 to 2.55 Å", "S–W from 3.93 to 2.59 Å"], "largest_move_of_a_sheet_atom_A": 1.38, "cell_moment_muB": {"r²SCAN+rVV10": 0.0, "HSE06+rVV10": 0.0, "rev-vdW-DF2": 0.0, "RPBE": 0.0}, "highest_filled_and_lowest_empty_level_from_the_upper_vacuum_eV": {"r²SCAN+rVV10": [-5.22, -4.72], "HSE06+rVV10": [-5.51, -4.59]}, "energy_of_bending_the_sheet_alone_eV": 8.18}, "lower_minimum_with_an_atom_of_the_sheet_out_of_its_place": {"under_the_deepest_that_counts_eV": 0.37, "height_A": -2.07, "from_the_axis_A": 0.75, "nearest_neighbours_A": {"S": [2.13, 2.5, 2.5], "W": [2.61, 2.61, 3.07]}, "sheet_bonds_opened": ["S–W from 2.41 to 3.84 Å", "S–W from 2.41 to 4.35 Å", "S–W from 2.41 to 4.34 Å"]}, "path": {"about": "From above to below, in r²SCAN+rVV10, without the finer mesh. Energies count from the landing from above, and the images' include the smearing's entropy.", "steps": [{"minimum_eV": 0.0, "height_A": 2.38, "nearest_neighbours_A": {"O": [1.93], "S": [2.52, 2.52], "W": [2.71]}}, {"hop": "not climbed, as it looked far lower than the highest"}, {"minimum_eV": 0.3, "height_A": 2.4, "nearest_neighbours_A": {"O": [2.15], "S": [2.26, 2.62], "W": [2.66]}}, {"hop": "climbed", "top_eV": 3.17, "images_height_A": [2.4, 2.46, 1.56, 1.04, 0.29, -0.28, -1.25, -1.71, -2.07], "images_eV": [0.3, 0.07, 0.1, 1.74, 3.17, 2.5, 1.52, 0.9, -1.0], "images_cell_moment_muB": [4.0, 4.0, 0.0, 0.0, 0.0, 0.0, 0.0, 0.0, 0.0], "its_dips_relaxed": [{"minimum_eV": 0.0, "height_A": 2.38, "nearest_neighbours_A": {"O": [1.93], "S": [2.51, 2.53], "W": [2.71]}}]}, {"minimum_eV": -1.0, "height_A": -2.07, "nearest_neighbours_A": {"S": [2.13, 2.5, 2.5], "W": [2.61, 2.61, 3.07]}}, {"hop": "not climbed, as it looked far lower than the highest"}, {"minimum_eV": 0.24, "height_A": -3.67, "nearest_neighbours_A": {"S": [2.76, 2.76, 2.76]}}, {"hop": "climbed", "top_eV": 0.28, "images_height_A": [-3.67, -3.77, -3.76, -3.77, -3.73, -3.61, -3.5], "images_eV": [0.24, 0.28, 0.27, 0.28, 0.27, 0.23, 0.19], "images_cell_moment_muB": [6.0, 6.0, 6.0, 6.0, 6.0, 6.0, 6.0]}, {"minimum_eV": 0.19, "height_A": -3.5, "nearest_neighbours_A": {"S": [2.64, 2.66, 2.66]}}], "crosses_this_far_from_the_axis_A": 1.7, "higher_paths_tops_eV": [3.34, 3.5]}, "structures": {"about": "Cartesian positions in Å, from r²SCAN+rVV10, of the guest and of 24 of the sheet's atoms about its way.", "cell": [[14.265, 8.236, 0.0], [-14.265, 8.236, 0.0], [0.0, 0.0, 17.0]], "empty": ["W 3.15 -1.82 -0.02", "W 1.52 0.88 -0.08", "S 3.10 0.01 1.53", "S 3.17 0.01 -1.59", "W -1.52 0.88 -0.08", "O 0.00 0.00 1.01", "S 0.00 0.00 -1.73", "S -1.55 2.68 1.53", "S -1.60 2.74 -1.59", "W 0.00 3.64 -0.02", "S 1.55 2.68 1.53", "S 1.60 2.74 -1.59", "W -1.58 -4.56 0.00", "W -3.15 -1.82 -0.02", "S -1.54 -2.68 1.53", "S -1.57 -2.75 -1.59", "W 1.58 -4.56 0.00", "W 0.00 -1.76 -0.08", "S 1.54 -2.68 1.53", "S 1.57 -2.75 -1.59", "S -4.73 -2.73 1.56", "W -4.74 0.92 0.00", "S -3.10 0.01 1.53", "S -3.17 0.01 -1.59"], "landing_from_above": ["Mo -0.01 -1.05 2.42", "W 3.16 -1.84 0.00", "W 1.53 0.96 0.06", "S 3.10 -0.01 1.60", "S 3.12 0.02 -1.52", "W -1.53 0.96 0.06", "O 0.00 0.61 1.43", "S 0.00 -0.04 -1.50", "S -1.59 2.81 1.58", "S -1.59 2.73 -1.55", "W 0.00 3.69 -0.01", "S 1.59 2.82 1.57", "S 1.59 2.73 -1.55", "W -1.60 -4.62 -0.05", "W -3.16 -1.84 0.00", "S -1.58 -2.80 1.53", "S -1.65 -2.79 -1.63", "W 1.60 -4.62 -0.05", "W 0.00 -1.99 -0.12", "S 1.58 -2.80 1.53", "S 1.65 -2.79 -1.63", "S -4.75 -2.76 1.56", "W -4.73 0.91 0.04", "S -3.10 -0.01 1.60", "S -3.12 0.02 -1.51"], "landing_from_below": ["Mo 0.00 -1.90 -3.57", "W 3.15 -1.82 -0.03", "W 1.53 0.88 -0.08", "S 3.09 0.00 1.53", "S 3.18 0.02 -1.59", "W -1.53 0.88 -0.08", "O 0.00 0.00 0.98", "S 0.00 0.03 -1.77", "S -1.55 2.67 1.53", "S -1.60 2.75 -1.59", "W 0.00 3.64 -0.02", "S 1.55 2.67 1.53", "S 1.60 2.75 -1.59", "W -1.57 -4.57 0.00", "W -3.15 -1.82 -0.03", "S -1.54 -2.68 1.52", "S -1.59 -2.77 -1.62", "W 1.57 -4.57 0.00", "W 0.00 -1.77 -0.09", "S 1.54 -2.68 1.52", "S 1.59 -2.76 -1.62", "S -4.72 -2.73 1.56", "W -4.74 0.92 0.01", "S -3.09 0.00 1.53", "S -3.18 0.02 -1.59"], "deepest_minimum": ["Mo 0.00 -1.84 -1.26", "W 3.19 -1.85 -0.02", "W 1.55 0.99 -0.12", "S 3.08 0.01 1.51", "S 3.18 0.01 -1.58", "W -1.55 0.99 -0.12", "O 0.00 0.33 1.09", "S 0.00 0.35 -1.95", "S -1.56 2.74 1.50", "S -1.63 2.83 -1.63", "W 0.00 3.69 -0.06", "S 1.56 2.74 1.50", "S 1.63 2.83 -1.63", "W -1.62 -4.62 -0.05", "W -3.20 -1.85 -0.02", "S -1.75 -2.88 1.69", "S -1.92 -2.93 -1.80", "W 1.62 -4.62 -0.05", "W 0.00 -1.58 0.93", "S 1.75 -2.88 1.69", "S 1.92 -2.93 -1.80", "S -4.77 -2.75 1.57", "W -4.74 0.91 0.01", "S -3.08 0.01 1.51", "S -3.18 0.01 -1.58"], "top_of_the_path": ["Mo -1.12 -1.30 0.30", "W 3.54 -2.13 -0.03", "W 1.50 1.30 -0.14", "S 2.96 -0.09 1.42", "S 3.09 -0.08 -1.58", "W -1.55 1.19 -0.10", "O 0.04 0.34 1.02", "S -0.05 0.13 -1.70", "S -1.56 2.86 1.56", "S -1.63 2.91 -1.70", "W -0.03 3.79 -0.08", "S 1.53 2.90 1.55", "S 1.57 2.98 -1.75", "W -1.67 -4.60 0.10", "W -3.52 -2.06 0.05", "S -1.86 -2.89 1.82", "S -1.77 -2.76 -1.42", "W 1.64 -4.64 0.02", "W 1.25 -1.18 -0.13", "S 1.73 -2.82 1.54", "S 1.83 -2.88 -1.63", "S -5.00 -2.87 1.68", "W -4.74 0.87 0.02", "S -3.04 -0.06 1.52", "S -3.19 -0.07 -1.49"]}, "run_times": ["relaxation with r²SCAN+rVV10 in our DFT code (3 atoms): 5 s on 8 vCPUs (AMD EPYC).", "starting structures, relaxed by the learned potential PET-MAD-S 1.6 (81 atoms): 51 s on 4 vCPUs (AMD EPYC).", "r²SCAN+rVV10 relaxations in our DFT code, with searches for lower electronic states, 23 runs (81 to 82 atoms): 87 to 731 s each on 16 vCPUs (AMD EPYC, Intel Xeon).", "a search for resting places and paths, by the learned potential PET-MAD-S 1.6 (82 atoms): 2,210 s on 8 vCPUs (AMD EPYC).", "r²SCAN+rVV10 climbing elastic band in our DFT code, with a search for lower electronic states at its top, 7 runs (82 atoms): 813 to 3,240 s each on 16 vCPUs (AMD EPYC, Intel Xeon).", "single points in our DFT code, with searches for lower electronic states, by r²SCAN+rVV10, rev-vdW-DF2, RPBE, 6 runs (1 to 82 atoms): 38 to 1,175 s each on 16 vCPUs (AMD EPYC, Intel Xeon).", "HSE06+rVV10 single point in our DFT code, started from r²SCAN+rVV10's, with searches for lower electronic states, 6 runs (1 to 82 atoms): 14 to 80 s each on one H200.", "single points in our DFT code, with searches for lower electronic states, by r²SCAN+rVV10 (81 atoms): 361 s on 16 vCPUs (Intel Xeon).", "r²SCAN+rVV10 relaxation of the solid metal in our DFT code (1 atoms): 10 s on 8 vCPUs (AMD EPYC)."]}